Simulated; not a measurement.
{"film": "amorphous Sn–Zn oxide (Sn:Zn = 2:1)", "defect": "one added H", "series": "Added H atoms in amorphous Sn–Zn oxide (Sn:Zn = 2:1), from site to site", "method": "Plane-wave PAW DFT in our DFT code, at the one k-point (¼, ¼, ¼) and at the film's own fixed lattice. r²SCAN found the structures, with the middle of a smooth cutoff at 330 eV in the searches and then at 540 eV. HSE06, DD-PBE0 and HISS are single points at those structures, at 510 eV. DD-PBE0 has 1/ε∞ = 0.261 of exact exchange, by the film's calculated ε∞, and HISS is a double range-separated hybrid. An even number of electrons was relaxed without spin, and then tested for a lower magnetic state in r²SCAN, but in the hybrids only at saddles with a narrow gap. \"HSE06, relaxed\" is no single point, but has each structure converged again in HSE06. At each charge DFT relaxed starting structures about the site, and for a full shell that stayed there a learned potential proposed more. The lowest form at the site was taken, which needn't be the lowest in the cell. Where hops were searched, it then settled, step by step, into any lower minimum that it reaches with its electrons kept, either over less than 0.2 eV or, if that minimum is no hop away, by a way no higher than its lowest hop. Values are for the settled form unless they say otherwise. H was searched throughout one sphere, of radius 3.5 Å about an O, so its forms lie at different places. At +1 it's a hydroxyl. At −1 it was searched as H⁻ on metal, and separately as a hydroxyl beside two electrons that metals trap within 4.2 Å of the H, and a level takes the lower of those in each method unless it says otherwise. That second search mostly began by drawing two metals together as the O between them made way, or by making room for a lone pair on any Sn, Sb or Ge. It had no learned potential, hops or settling, so how fast its form arises is unknown, and charge 0 wasn't started from it. A hop moves an O or H by over 1.5 Å to another site, or changes what an H is bonded to. It keeps any trapped electrons at every minimum and saddle on its way, and in r²SCAN has a barrier back of at least 0.15 eV. Its barrier is r²SCAN's highest saddle over the start, with no zero-point energy or correction for images. Where it has several, those within 0.1 eV of that one were tested too, and some lower ones, as where its prefactor is large. Its rate adds the waiting time over any of them that lengthens the wait by a quarter or more in some method. An untested one may still be the slowest. A rate is along that one way, and counts no time in any minimum but the start. A hop's end may fall further. A single hop may be undone, so these aren't the activation energies of diffusion. Climbing-image nudged elastic bands (NEBs) ran towards the likeliest neighbouring minima. A saddle was sought at each hump, and any that converged was relaxed down both sides, until saddles, or NEBs with no hump, joined the two ends, or a few rounds had run. The lowest hops found are given, with each sort of end in turn. Rates are from harmonic transition-state theory with quantum modes and no thermal expansion, times Skodje and Truhlar's tunnelling factor for a parabolic barrier. A prefactor is one saddle's rate divided by exp(−barrier/kT), so it includes the zero-point energy, which the barrier leaves out. Every method's rate has r²SCAN's prefactor, in which any other mode within 15 cm⁻¹ of zero counts as 15. The modes are the whole cell's, at the lower cutoff. Structures and charges are r²SCAN's. A metal counts as bonded to O and to H within 2.6 and 2.35 Å for Sn and 2.5 and 2.25 Å for Zn. A bond to O is broken or made if it passes that by 0.15 Å on both sides. Coordinates are in Å from the O, the vacant site, the H or the middle of two H.", "film's_making": "The film is modelled by 6 cubic and periodic cells of 152 atoms, with no surface and no hydrogen of their own. They're fully oxidised (Sn at +4, Zn at +2), so no cation dopes them, and they have no carriers. A learned potential cooled each from a melt, at 30 K/ps from 1,900 to 700 K, at no pressure. Its cations began mixed at random, and cells so small can't show whether they would separate. r²SCAN relaxed the cells to zero pressure, though a cube keeps a shear stress, mostly of 1 to 2 GPa, and aged them: it put a vacancy (neutral, and +2) or a proton at each O, or a hydride beside each metal atom, relaxed, undid that and relaxed again, and kept forms that were over 0.04 eV lower with no O–O or metal–metal bond. A wider search can still find lower ones. A sputtered or ALD film isn't made so, and its structure may differ.", "known_errors": "A random sample of defects was repeated, across some tens of amorphous oxides of In or Sn with various other cations. At the same structures, 55 r²SCAN barriers differed in VASP by 0.04 eV (root mean square; 5% of their mean). Against the RPA at the same structures, 227 barriers differed by 14% of their mean in r²SCAN, 8% in HSE06, 7% in DD-PBE0 and 18% in HISS (root mean squares). On average r²SCAN's were 7% lower, and HISS's 7% higher. The following tests are of the same methods in amorphous In–Ga–Zn oxides, and not in this film. At 34 sites r²SCAN's search was repeated with twice the effort and another seed. Of their 50 lowest barriers, 37 stayed within 0.05 eV. The rest moved by a median of 24%, and three several-fold, mostly as the defect began in another form. At the full cutoff and with opposite finite differences, 12 hops' r²SCAN prefactors moved by 0.08 of a decade (root mean square; 20%), but the harmonic approximation itself wasn't tested. Converged again in cells eight times as large, in r²SCAN at the lower cutoff, 61 barriers moved by 0.10 eV (root mean square; 12% of their mean), and most where the defect rearranges the film widely. Nine more had saddles whose filled level lay over r²SCAN's conduction edge or within 0.3 eV of it, and at least four of those ionised. Even with their electrons kept at the defect, the nine fell by 25% on average (17% in HSE06 at those structures), and two by over 75%. ", "lab_check": "Nothing that this method gives for defects in this film has been checked against measurements. Against six measured amorphous oxides with Sn or Mg, HSE06's gaps were on average 31% too narrow, and HISS's and DD-PBE0's 12 and 15% off (root mean squares). What follows is of the same method in oxides of In, Ga and Zn alone. We found no measurement of single hops in a film, or of H⁻'s, so only H⁺'s long-range diffusion was tested. For H⁺ in crystalline In₂O₃, HSE06's diffusivity at 450 °C was 6 times the measured one, within our bar of 30 times, but its activation energy was 44% (0.21 eV) too high, which misses our bar of 25%. In amorphous InGaZnO₄, HSE06's diffusivity (a geometric mean of eight cells) was off from four measured ones by a factor of 12 (from the logarithms' root mean square), within the bar of 30, being about 12 times too low at 100 °C and 19 times too high at 400. Its activation energy was 54% (0.44 eV) over the slope through those four, which misses the bar of 25%, and the other methods' were 46 to 68% over. The search was widened after the first comparison, in which HSE06 had a factor of 14 and 61%. The four are from one study, by way of a later paper's figure, of films rich in H whose ratio we took to be 1:1:1, and don't lie on one line: deuterium's slope up to 200 °C is 0.89 eV, and H's from 300 °C is 1.29. In crystalline ZnO, where we set no bar as measured slopes disagree, HSE06's diffusivity at 300 °C was about 85 times two measured ones, which traps may lower. Models of films' anneals and transistors' drift that were built on like calculations have missed their tests against measurements.", "cell": {"atoms": "Sn38 Zn19 O95", "side_Å": 12.41, "film's_density_g/cm³": 6.33}, "site": "cell 3, site 63, an O that was chosen at random, apart from its cell's others", "charges": [{"charge": "+1", "start": {"hydrogen_is": "a hydroxyl", "hydrogen": [{"nearest_O_Å": 0.991, "next_O_Å": 1.7, "between_those_O_Å": 2.64, "nearest_O's_metals": "Zn at 1.99 Å (4 O), Sn at 2.09 Å (6 O)", "Bader_charge_e": 0.62}]}, "search": "17 relaxations at neighbouring places, 35 NEBs and 40 saddles", "hops": [{"hop": "the proton moves to another O", "saddles_on_the_way": 2, "H_moves_Å": [1.3], "film's_change": {"furthest_move": "O by 1.01 Å", "move_over_0.5_Å": "3 O", "bonds_broken": "1 Sn–O and 1 Zn–O", "bonds_made": "2 Sn–O and 1 Zn–O"}, "saddle": {"its_unstable_mode_moves_most": "H", "hydrogen": [{"nearest_O_Å": 1.21, "next_O_Å": 1.27, "between_those_O_Å": 2.47, "nearest_O's_metals": "Sn at 2.04 Å (6 O), Sn at 2.10 Å (6 O)", "Bader_charge_e": 0.62}], "atoms_within_3.5_Å_of_the_moving_H_xyz": "H 0.00 0.00 0.00; O -0.12 -0.32 -1.16; O 0.12 0.53 1.14; Sn -2.12 0.06 -1.36; O 2.37 0.54 -0.84; O -2.24 -1.46 0.03; O -1.91 1.84 -0.36; Sn 1.61 -1.39 -1.64; O 1.02 -2.55 -0.03; Sn 1.61 2.28 -0.36; Sn -1.31 1.93 1.64; Zn 0.79 -0.17 2.84; O 0.26 3.21 0.79; O 0.46 2.44 -2.25; Sn -1.10 -3.24 0.00", "imaginary_wavenumber_cm⁻¹": 960}, "end": {"hydrogen_is": "a hydroxyl", "hydrogen": [{"nearest_O_Å": 0.998, "next_O_Å": 1.79, "between_those_O_Å": 2.77, "nearest_O's_metals": "Sn at 2.09 Å (6 O), Sn at 2.15 Å (6 O)", "Bader_charge_e": 0.61}]}, "end_over_the_start_eV": {"r²SCAN": 0.66, "HSE06": 0.68, "DD-PBE0": 0.69, "HISS": 0.73, "HSE06, relaxed": 0.68}, "barrier_eV": {"r²SCAN": 0.83, "HSE06": 0.85, "DD-PBE0": 0.86, "HISS": 0.93, "HSE06, relaxed": 0.85}, "barrier's_range_across_methods": {"eV": 0.1, "percent_of_their_mean": 11}, "zero-point_change_eV": -0.14, "rates": {"100 °C": {"prefactor_THz": 930.0, "log10_of_the_rate_per_second": {"r²SCAN": 3.8, "HSE06": 3.4, "DD-PBE0": 3.3, "HISS": 2.5, "HSE06, relaxed": 3.4}, "range_in_decades": 1.3, "H's_rate_over_D's": 3.3}, "250 °C": {"prefactor_THz": 310.0, "log10_of_the_rate_per_second": {"r²SCAN": 6.5, "HSE06": 6.3, "DD-PBE0": 6.2, "HISS": 5.6, "HSE06, relaxed": 6.3}, "range_in_decades": 0.9, "H's_rate_over_D's": 2.5}, "400 °C": {"prefactor_THz": 180.0, "log10_of_the_rate_per_second": {"r²SCAN": 8.0, "HSE06": 7.9, "DD-PBE0": 7.8, "HISS": 7.3, "HSE06, relaxed": 7.9}, "range_in_decades": 0.7, "H's_rate_over_D's": 2.1}}}, {"hop": "the proton moves to another O", "saddles_on_the_way": 4, "H_moves_Å": [4.22], "film's_change": {"furthest_move": "O by 1.03 Å", "move_over_0.5_Å": "2 O", "bonds_broken": "2 Sn–O", "bonds_made": "2 Sn–O"}, "saddle": {"its_unstable_mode_moves_most": "H", "hydrogen": [{"nearest_O_Å": 0.986, "next_O_Å": 1.85, "between_those_O_Å": 2.67, "nearest_O's_metals": "Sn at 1.99 Å (5 O), Sn at 2.16 Å (6 O), Zn at 2.42 Å (4 O)", "Bader_charge_e": 0.61}], "atoms_within_3.5_Å_of_the_moving_H_xyz": "H 0.00 0.00 0.00; O 0.51 -0.09 0.84; O -0.73 -1.06 -1.32; Zn -0.39 -2.25 0.20; O -2.07 0.88 0.81; Sn 2.35 0.56 0.44; O -1.00 1.40 -1.86; Sn -0.94 0.18 2.42; Sn -2.45 0.03 -1.01; O 2.18 0.82 -1.53; O -1.40 -1.74 1.84; Sn 0.30 0.24 -2.88; O 1.83 2.59 0.46; O 1.32 -3.02 0.25; O -0.33 2.08 2.78", "imaginary_wavenumber_cm⁻¹": 122}, "end": {"hydrogen_is": "a hydroxyl", "hydrogen": [{"nearest_O_Å": 0.975, "next_O_Å": 1.97, "between_those_O_Å": 2.79, "nearest_O's_metals": "Sn at 2.09 Å (6 O), Sn at 2.18 Å (6 O)", "Bader_charge_e": 0.59}]}, "end_over_the_start_eV": {"r²SCAN": 0.09, "HSE06": 0.0, "DD-PBE0": -0.01, "HISS": -0.16, "HSE06, relaxed": 0.0}, "barrier_eV": {"r²SCAN": 0.88, "HSE06": 0.88, "DD-PBE0": 0.88, "HISS": 0.87, "HSE06, relaxed": 0.88}, "barrier's_range_across_methods": {"eV": 0.02, "percent_of_their_mean": 2}, "zero-point_change_eV": -0.02, "other_saddles_that_slow_it": [{"over_r²SCAN's_highest_eV": {"r²SCAN": -0.01, "HSE06": -0.05, "DD-PBE0": -0.05, "HISS": -0.06}, "imaginary_wavenumber_cm⁻¹": 288, "zero-point_change_eV": -0.06, "prefactor_THz": {"100 °C": 23.0, "250 °C": 14.0, "400 °C": 10.0}}], "rates": {"100 °C": {"prefactor_THz": 20.0, "log10_of_the_rate_per_second": {"r²SCAN": 1.1, "HSE06": 1.3, "DD-PBE0": 1.3, "HISS": 1.6, "HSE06, relaxed": 1.4}, "range_in_decades": 0.4, "H's_rate_over_D's": 1.5}, "250 °C": {"prefactor_THz": 20.0, "log10_of_the_rate_per_second": {"r²SCAN": 4.4, "HSE06": 4.6, "DD-PBE0": 4.6, "HISS": 4.8, "HSE06, relaxed": 4.7}, "range_in_decades": 0.4, "H's_rate_over_D's": 1.4}, "400 °C": {"prefactor_THz": 20.0, "log10_of_the_rate_per_second": {"r²SCAN": 6.3, "HSE06": 6.4, "DD-PBE0": 6.4, "HISS": 6.6, "HSE06, relaxed": 6.5}, "range_in_decades": 0.3, "H's_rate_over_D's": 1.3}}, "notes": ["Its rates, and H's over D's (in r²SCAN), count the other saddle given too, while the barrier and the prefactor beside them are those of r²SCAN's highest alone. A height over it is from single points at both saddles, as the search left them, with spin tested only at a narrow gap. Relaxed HSE06 takes HSE06's."]}, {"hop": "the proton moves to another O", "saddles_on_the_way": 6, "at_the_highest": "a rearrangement on the way", "H_moves_Å": [4.74], "film's_change": {"furthest_move": "O by 1.01 Å", "move_over_0.5_Å": "2 O", "bonds_broken": "1 Sn–O", "bonds_made": "2 Sn–O"}, "saddle": {"its_unstable_mode_moves_most": "H", "hydrogen": [{"nearest_O_Å": 0.985, "next_O_Å": 1.89, "between_those_O_Å": 2.74, "nearest_O's_metals": "Sn at 1.99 Å (5 O), Sn at 2.15 Å (6 O)", "Bader_charge_e": 0.61}], "atoms_within_3.5_Å_of_the_moving_H_xyz": "H 0.00 0.00 0.00; O -0.34 0.91 -0.16; O 0.26 -1.68 -0.83; Zn -1.54 -1.12 -1.16; Sn 1.33 1.81 -0.77; O 1.73 -0.53 1.54; O -2.42 -0.58 0.62; Sn -1.94 1.35 1.22; Sn 1.11 -2.30 0.89; O 2.51 0.19 -1.02; O -0.61 -1.84 2.29; O -0.51 1.06 2.78; O -1.83 0.05 -2.66; Zn 1.93 -1.56 -2.14; O 2.30 2.12 0.98; Sn 0.68 -0.43 3.33", "imaginary_wavenumber_cm⁻¹": 106}, "end": {"hydrogen_is": "a hydroxyl", "hydrogen": [{"nearest_O_Å": 1.006, "next_O_Å": 1.7, "between_those_O_Å": 2.69, "nearest_O's_metals": "Sn at 2.02 Å (5 O), Sn at 2.19 Å (6 O), Zn at 2.23 Å (4 O)", "Bader_charge_e": 0.62}]}, "end_over_the_start_eV": {"r²SCAN": 0.77, "HSE06": 0.78, "DD-PBE0": 0.78, "HISS": 0.78, "HSE06, relaxed": 0.77}, "barrier_eV": {"r²SCAN": 0.98, "HSE06": 1.01, "DD-PBE0": 1.01, "HISS": 1.03, "HSE06, relaxed": 1.0}, "barrier's_range_across_methods": {"eV": 0.05, "percent_of_their_mean": 5}, "zero-point_change_eV": -0.03, "rates": {"100 °C": {"prefactor_THz": 28.0, "log10_of_the_rate_per_second": {"r²SCAN": 0.2, "HSE06": -0.1, "DD-PBE0": -0.2, "HISS": -0.5, "HSE06, relaxed": 0.0}, "range_in_decades": 0.7, "H's_rate_over_D's": 1.1}, "250 °C": {"prefactor_THz": 26.0, "log10_of_the_rate_per_second": {"r²SCAN": 4.0, "HSE06": 3.7, "DD-PBE0": 3.7, "HISS": 3.5, "HSE06, relaxed": 3.8}, "range_in_decades": 0.5, "H's_rate_over_D's": 1.0}, "400 °C": {"prefactor_THz": 26.0, "log10_of_the_rate_per_second": {"r²SCAN": 6.1, "HSE06": 5.9, "DD-PBE0": 5.9, "HISS": 5.7, "HSE06, relaxed": 5.9}, "range_in_decades": 0.4, "H's_rate_over_D's": 1.0}}}]}, {"charge": "−1", "start": {"hydrogen_is": "H on metal", "hydrogen": [{"nearest_O_Å": 2.373, "its_metals": "Sn at 1.80 Å (5 O), Sn at 2.00 Å (5 O)", "Bader_charge_e": -0.47}]}, "search": "22 relaxations at neighbouring places, 16 NEBs and 20 saddles", "ionising": "It can give electrons to the conduction band, as it becomes a hydroxyl. In r²SCAN the lowest such way found has its top 0.94 eV over the start. That is only an upper bound, and has no rate, since the band lies well over its true edge at this k-point. That way is lower than any hop that was found at this charge, so in r²SCAN it would probably ionise first.", "hops": [{"hop": "from H on metal to a hydroxyl", "saddles_on_the_way": 2, "H_moves_Å": [2.29], "film's_change": {"furthest_move": "O by 1.04 Å", "move_over_0.5_Å": "4 O and 1 Sn", "bonds_broken": "3 Sn–O", "bonds_made": "3 Sn–O and 1 Zn–O"}, "saddle": {"its_unstable_mode_moves_most": "H", "hydrogen": [{"nearest_O_Å": 1.422, "next_O_Å": 2.57, "between_those_O_Å": 3.19, "nearest_O's_metals": "Sn at 2.07 Å (6 O), Sn at 2.15 Å (6 O), Sn at 2.34 Å (5 O)", "its_metals": "Sn at 1.80 Å (5 O)", "Bader_charge_e": 0.04}], "atoms_within_3.5_Å_of_the_moving_H_xyz": "H 0.00 0.00 0.00; O -0.32 -0.12 -1.38; Sn -0.82 1.59 0.14; Zn 1.54 -1.36 1.53; O 2.53 -0.44 0.01; O -2.40 0.07 1.16; Sn 1.73 -0.11 -2.03; O 1.06 2.42 1.17; Sn -0.88 -2.03 -1.94; O 1.22 -2.03 -2.00; O 2.06 1.79 -1.48; Zn 2.71 1.53 0.35; O -0.03 -1.65 2.79; Zn -1.64 -0.63 2.75; O -0.28 3.21 -0.93; O -1.45 -3.09 -0.27; O 2.12 0.39 2.70", "imaginary_wavenumber_cm⁻¹": 1404}, "end": {"hydrogen_is": "a hydroxyl", "hydrogen": [{"nearest_O_Å": 0.972, "next_O_Å": 2.73, "between_those_O_Å": 3.07, "nearest_O's_metals": "Sn at 2.05 Å (6 O), Sn at 2.42 Å (4 O), Sn at 2.43 Å (6 O)", "Bader_charge_e": 0.56}], "trapped_electrons": {"of_the_highest_filled_level": "Sn with 4 O has 29% (and gains 0.96 e)"}}, "end_over_the_start_eV": {"r²SCAN": 0.39, "HSE06": 0.41, "DD-PBE0": 0.44, "HISS": 0.79}, "barrier_eV": {"r²SCAN": 1.52, "HSE06": 1.63, "DD-PBE0": 1.66, "HISS": 2.01, "HSE06, relaxed": 1.62}, "barrier's_range_across_methods": {"eV": 0.49, "percent_of_their_mean": 29}, "zero-point_change_eV": -0.11, "rates": {"100 °C": {"prefactor_THz": 13000.0, "log10_of_the_rate_per_second": {"HSE06": -5.9, "DD-PBE0": -6.4, "HISS": -11.1, "HSE06, relaxed": -5.7}, "range_in_decades": 5.4, "H's_rate_over_D's": 5.5}, "250 °C": {"prefactor_THz": 2500.0, "log10_of_the_rate_per_second": {"HSE06": -0.3, "DD-PBE0": -0.6, "HISS": -4.0, "HSE06, relaxed": -0.2}, "range_in_decades": 3.8, "H's_rate_over_D's": 2.3}, "400 °C": {"prefactor_THz": 1500.0, "log10_of_the_rate_per_second": {"HSE06": 3.0, "DD-PBE0": 2.7, "HISS": 0.1, "HSE06, relaxed": 3.1}, "range_in_decades": 3.0, "H's_rate_over_D's": 1.9}}, "notes": ["At the saddle, in r²SCAN, the highest filled level lies over the conduction edge or within 0.3 eV of it, so in a larger cell the band may take its electrons.", "At the end, in r²SCAN, the highest filled level lies over the conduction edge or within 0.3 eV of it, so in a larger cell the band may take its electrons.", "At the end, relaxing in HSE06 led to another structure, with a move of 2.0 Å, so that has no value.", "Its prefactor is unusually large, as the modes are much softer at the saddle. The harmonic rate may be too high, or another of its saddles may limit it."]}, {"hop": "from H on metal to a hydroxyl", "saddles_on_the_way": 2, "H_moves_Å": [2.76], "film's_change": {"furthest_move": "Sn by 0.63 Å", "move_over_0.5_Å": "1 Sn", "bonds_broken": "1 Sn–O and 1 Zn–O", "bonds_made": "1 Sn–O"}, "saddle": {"its_unstable_mode_moves_most": "H", "hydrogen": [{"nearest_O_Å": 1.36, "next_O_Å": 2.44, "between_those_O_Å": 2.8, "nearest_O's_metals": "Zn at 1.96 Å (4 O), Sn at 2.09 Å (5 O), Zn at 2.16 Å (5 O)", "its_metals": "Zn at 2.17 Å (4 O), Zn at 2.21 Å (5 O), Sn at 2.25 Å (5 O)", "Bader_charge_e": 0.11}], "atoms_within_3.5_Å_of_the_moving_H_xyz": "H 0.00 0.00 0.00; O -0.02 -1.09 0.82; Zn -1.83 -0.39 1.09; Zn 1.88 -1.15 -0.22; Sn -0.70 1.53 -1.49; O -0.87 1.40 1.80; O 2.23 0.60 0.99; O -2.43 0.22 -0.60; Sn 0.86 2.09 1.32; O 1.24 2.64 -0.58; O -0.29 0.27 -3.08; O 2.65 -0.14 -1.75; Sn 0.74 -1.71 2.66", "imaginary_wavenumber_cm⁻¹": 1506}, "end": {"hydrogen_is": "a hydroxyl", "hydrogen": [{"nearest_O_Å": 0.989, "next_O_Å": 1.74, "between_those_O_Å": 2.68, "nearest_O's_metals": "Zn at 1.96 Å (4 O), Sn at 2.08 Å (6 O)", "Bader_charge_e": 0.59}], "trapped_electrons": {"of_the_highest_filled_level": "Sn with 4 O has 21% (and gains 0.83 e), Sn with 5 O has 8% (and gains 0.28 e)", "closest_of_those_metals": "Sn–Sn at 2.89 Å, against 3.85 in the perfect film"}}, "end_over_the_start_eV": {"r²SCAN": -0.05, "HSE06": -0.15, "DD-PBE0": -0.15, "HISS": -0.09, "HSE06, relaxed": -0.15}, "barrier_eV": {"r²SCAN": 1.56, "HSE06": 1.69, "DD-PBE0": 1.74, "HISS": 2.1, "HSE06, relaxed": 1.69}, "barrier's_range_across_methods": {"eV": 0.55, "percent_of_their_mean": 31}, "zero-point_change_eV": -0.13, "rates": {"100 °C": {"prefactor_THz": 7700.0, "log10_of_the_rate_per_second": {"HSE06": -7.0, "DD-PBE0": -7.6, "HISS": -12.5, "HSE06, relaxed": -6.9}, "range_in_decades": 5.6, "H's_rate_over_D's": 10.1}, "250 °C": {"prefactor_THz": 790.0, "log10_of_the_rate_per_second": {"HSE06": -1.4, "DD-PBE0": -1.8, "HISS": -5.4, "HSE06, relaxed": -1.4}, "range_in_decades": 4.0, "H's_rate_over_D's": 2.7}, "400 °C": {"prefactor_THz": 400.0, "log10_of_the_rate_per_second": {"HSE06": 1.9, "DD-PBE0": 1.6, "HISS": -1.2, "HSE06, relaxed": 1.9}, "range_in_decades": 3.1, "H's_rate_over_D's": 2.0}}, "notes": ["At the saddle, in r²SCAN, the highest filled level lies over the conduction edge or within 0.3 eV of it, so in a larger cell the band may take its electrons."]}]}], "note_on_the_runs": "A run of rough relaxations has up to four, with the time of all and the steps of the longest.", "run_times": ["rough r²SCAN relaxations of a search, in our DFT code, 11 runs (153 atoms): 183 to 1,683 s each on 4 vCPUs (AMD EPYC, Intel Xeon).", "rough r²SCAN bands, with their saddles and descents, in our DFT code, 51 runs (153 atoms): 261 to 8,157 s each on 4 vCPUs (AMD EPYC, AMD EPYC 9755, Intel Xeon).", "r²SCAN saddle search and single point, in our DFT code, 6 runs (153 atoms): 181 to 360 s each on 8 vCPUs (AMD EPYC, Intel Xeon).", "single points in HSE06, DD-PBE0, HISS, with the search for lower states, in our DFT code, 10 runs (153 atoms): 37 to 91 s each on one H100.", "HSE06 saddle search and single point, in our DFT code, 5 runs (153 atoms): 26 to 31 s each on one H100.", "r²SCAN relaxation and single point, in our DFT code, 5 runs (153 atoms): 147 to 348 s each on 8 vCPUs (AMD EPYC, Intel Xeon).", "HSE06 relaxation and single point, in our DFT code, 5 runs (153 atoms): 21 to 37 s each on one H100.", "the whole cell's rough r²SCAN force constants, by finite differences, in our DFT code, 8 runs (153 atoms): 131 to 212 s each on one H100.", "single points in r²SCAN, HSE06, DD-PBE0, HISS, with the search for lower states, in our DFT code, 2 runs (153 atoms): 37 to 61 s each on one H100."]}